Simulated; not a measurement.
{"formula": "SrB4O7", "space_group": "Pmn2_1", "property": "relaxed structure and ground state", "method": {"name": "r²SCAN0", "program": "dft", "in_general": "The crystal is relaxed with density functional theory in a plane-wave PAW code, using r²SCAN0, a hybrid of r²SCAN with a quarter of exact exchange, with spin. DFT starts from a learned potential's guess (PET-MAD or PET-OMat) where that lies near the starting structure, and from the starting structure too where the guess goes far. A few collinear magnetic orders are tried wherever a moment survives, and the relaxation keeps the starting symmetry unless such an order lowers it. All this is at 0 K, for perfectly ordered crystals, without zero-point energy, spin–orbit coupling, a Hubbard U or long-range dispersion forces. Here r²SCAN relaxes each crystal first and searches its magnetic orders. r²SCAN0 then relaxes it again on a coarser k-mesh, and its energy is corrected to the usual mesh by the change that r²SCAN shows between the two. In HSE06, where we tested it, that leaves an error of about 2 meV per atom in an insulator, and up to 20 in a metal. Where both functionals give a crystal no moments and a gap of over 0.15 eV, and r²SCAN shows that the coarser mesh displaces its structure, that is corrected in the same way."}, "structure": {"cell": {"a": 10.664, "b": 4.403, "c": 4.211}, "sites": [["Sr", "2a", 0, 0.2127, 0], ["B", "4b", 0.1218, 0.6744, 0.4706], ["B", "4b", 0.2489, 0.8222, 0.9946], ["O", "2a", 0, 0.772, 0.5763], ["O", "4b", 0.1356, 0.727, 0.1344], ["O", "4b", 0.1417, 0.3573, 0.5415], ["O", "4b", 0.2221, 0.8684, 0.638]], "relaxed_in": "r²SCAN0", "starting_structure": "a measured one from the Crystallography Open Database", "before_relaxation": {"space_group": "Pmn2_1", "cell": {"a": 10.724, "b": 4.447, "c": 4.239}, "sites": [["Sr", "2a", 0, 0.212, 0], ["B", "4b", 0.122, 0.674, 0.469], ["B", "4b", 0.249, 0.821, 0.995], ["O", "2a", 0, 0.774, 0.576], ["O", "4b", 0.135, 0.726, 0.132], ["O", "4b", 0.141, 0.357, 0.541], ["O", "4b", 0.223, 0.868, 0.636]]}}, "values": {"volume_Å3_per_atom": 8.24, "density_g_per_cm3": 4.08, "formation_energy_eV_per_atom": -2.885, "band_gap_eV": 10.5, "least_direct_gap_eV": 10.88, "magnetic_order": "none"}, "measured": ["Measured at an unlisted temperature: a = 10.724 Å, b = 4.447 Å and c = 4.239 Å (Gaodeng Xuexiao Huaxue Xuebao 22, 154, 2001; COD 1532016). The relaxed volume is 2.2% smaller. In the measured cell, the relaxed fractional coordinates put every atom within 0.02 Å of its measured place."], "notes_on_the_results": {"notes": ["Relaxed SrB₄O₇: space group Pmn2_1, 24 atoms in the primitive cell, 8.24 Å³ per atom, 4.08 g/cm³", "Neighbours: Sr has 15 O at 2.53 to 3.20 Å [1 more O at 3.46 Å]. B1 and B2 have 4 O at 1.41 to 1.54 Å. O1 has 2 B at 1.44 Å (129° apart) and 3 Sr (1 at 2.64, 1 at 3.04 and 1 at 3.11 Å). O2 and O3 have 2 B at 1.41 to 1.44 Å (123 to 129° apart) and 2 Sr at 2.53 to 2.81 Å. O4 has 3 B (1 at 1.52 and 2 at 1.54 Å) and 1 Sr at 3.04 Å. The shortest Sr–B distance is 3.12 Å.", "Formation energy: −2.885 eV per atom, from fcc Sr (space group Fm-3m, ferromagnetic in the lowest state that our search found in r²SCAN0, unlike the real metal), α-rhombohedral B (space group R-3m) and O₂ molecules.", "Magnetism: no moments.", "r²SCAN had relaxed the crystal to 8.38 Å³ per atom.", "Band gap (r²SCAN0): 10.50 eV, indirect, from a point near k = (0, 0.5, 0.42) to Γ. The least direct gap is 10.88 eV, at Γ. On this structure r²SCAN's gap is 8.05 eV, and its least direct gap is 8.44 eV. Here k is in the reciprocal axes of the conventional cell."]}, "run_times": {"this_calculation": ["r²SCAN single point, 4 runs (24 atoms): from 9 s (18 k-points) to 33 s (196 k-points) on 4 vCPUs, summing to 86 s.", "r²SCAN relaxation (24 atoms, 60 k-points, 5 steps): 15 s on 4 vCPUs (Intel Xeon 6975P-C).", "r²SCAN0 relaxation (24 atoms, 18 k-points, 6 steps): 34 s on 16 vCPUs (Intel Xeon).", "r²SCAN single point with band energies, 2 runs (24 atoms, 60 k-points): 19 s (bands at 25 k-points) and 46 s (bands at 85 k-points) on 4 vCPUs (Intel Xeon).", "r²SCAN0 single point with band energies (24 atoms, 36 k-points, bands at 3 k-points): 15 s on 16 vCPUs (AMD EPYC 9R45).", "Together these used 24 vCPU-minutes."]}}